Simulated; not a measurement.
{"formula": "Ag2ZnNiF6", "space_group": "P-1", "property": "electronic permittivity and Born charges", "method": {"name": "HSE06 perturbation theory, with the ions held, on the structure from r²SCAN+U (U = 2.4 eV on Ni), in its magnetic order", "program": "dft", "known_error": "In our tests of HSE06 on 15 magnetic insulators, beside four in which it gave no value or didn't finish, the electronic permittivity was typically 6% from the measured one, and no crystal's mean error was much over 10%, except in two compounds of Eu, whose values were 20 and 51% too high."}, "notes": ["The indices and the reflectance, at normal incidence, hold well below the gap and above the vibrations, and the polarisability is by Clausius and Mossotti's relation. A single permittivity is a mean over directions, and the single index and the reflectance follow from the mean electronic permittivity. The principal indices are listed lowest first, and the birefringence is their spread.", "Tensors have x along a and y in the plane of a and b, and a Born tensor is that of the atom at its site's listed position, with a row for each direction of the field. An element's sites are numbered in the structure's order.", "The structure's stability wasn't tested in HSE06.", "The remaining notes are on the crystal's structure and ground state.", "The crystal's structure is within 0.1 Å of space group C2/m.", "In our tests on five chlorides and bromides, the gap in r²SCAN with a U was up to 1.5 eV too narrow. We have tested no fluoride, whose gap may be several eV too narrow.", "r²SCAN+U can choose the wrong magnetic order, or give one to a crystal that really has none."], "values": {"electronic_permittivity": 2.71, "refractive_index": 1.64, "principal_refractive_indices": [1.641, 1.643, 1.651], "birefringence": 0.01, "reflectance_below_the_gap": 0.059, "electronic_polarisability_Å3_per_formula_unit": 10.6, "electronic_permittivity_tensor": [[2.7, -0.01, 0.01], [-0.01, 2.7, -0.01], [0.01, -0.01, 2.72]], "born_charges_e": [{"site": "Ag", "mean": 1.4, "tensor": [[1.37, -0.06, 0.05], [-0.06, 1.37, -0.04], [0.04, -0.05, 1.46]]}, {"site": "Zn", "mean": 2.4, "tensor": [[2.42, 0.02, 0.02], [0, 2.39, 0], [0.03, 0.01, 2.4]]}, {"site": "Ni", "mean": 2.2, "tensor": [[2.19, 0.01, 0], [0.01, 2.22, -0.03], [0, -0.03, 2.2]]}, {"site": "F1", "mean": -1.22, "tensor": [[-1.31, -0.25, -0.08], [-0.25, -1.29, 0.05], [-0.08, 0.05, -1.07]]}, {"site": "F2", "mean": -1.24, "tensor": [[-1.07, 0.03, 0.01], [0.03, -1.07, 0.01], [0.02, 0.01, -1.6]]}, {"site": "F3", "mean": -1.24, "tensor": [[-1.29, 0.28, 0.01], [0.28, -1.32, -0.01], [0, 0, -1.1]]}]}, "structure": {"cell": {"a": 5.557, "b": 5.554, "c": 5.568, "alpha": 119.73, "beta": 119.22, "gamma": 90.76}, "sites": [["Ag", "2i", 0.2562, 0.7493, 0.5053], ["Zn", "1a", 0, 0, 0], ["Ni", "1e", 0.5, 0.5, 0], ["F", "2i", 0.163, 0.2585, 0.9193], ["F", "2i", 0.295, 0.2947, 0.5023], ["F", "2i", 0.3016, 0.7993, 0.0005]], "relaxed_in": "r²SCAN+U (U = 2.4 eV on Ni)", "starting_structure": "a calculated one from the Alexandria database"}, "ground_state": {"method": "r²SCAN+U", "program": "dft", "energy_above_hull_meV_per_atom": 1, "magnetic_order": "antiferromagnetic"}, "run_times": {"this_property": ["HSE06 single point (20 atoms, 24 k-points, spin-polarised): 66 s on 16 vCPUs (Intel Xeon).", "HSE06 DFPT permittivity and Born charges with their ground state (20 atoms, 24 k-points, further k-points of its own for the field's response, spin-polarised): 13 min on 32 vCPUs (Intel Xeon).", "Together these used 7.3 vCPU-hours."]}}